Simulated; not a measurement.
{"formula": "HfCuIn", "space_group": "P6_3mc", "property": "optical response and colour of a metal", "method": {"name": "r²SCAN", "program": "dft", "known_error": "In our tests on 21 metals, its reflectance near 633 nm missed the measured one by 4 percentage points in the median, but by 19 to 28 in copper, TiN and AuAl₂, and in an earlier test by 38 in VN."}, "notes": ["The spectrum is that of independent particles, without local fields or spin–orbit coupling. The free electrons' damping isn't calculated, but taken as 0.1 eV. The transitions between bands are smeared by 0.1 eV, and their lifetimes, which would smooth peaks and dips, are left out.", "A reflectance is a flat surface's at normal incidence, and the colour is that of its mirror reflection in daylight. They and ε are means over polarisations. The film is free-standing and has that mean ε, and the sunlight is AM1.5G. The sphere is far smaller than the wavelength, and a value for a range is a mean over photon energy. The dip is the lowest clear local minimum from 390 to 750 nm, and its place is only rough.", "r²SCAN puts the filled d bands of Cu too high, so any transitions from them begin too low, in a true metal by some tenths of an eV.", "The lowest plasmon is taken as the first energy at which ε₁ rises through zero with an ε₂ under 2, or under 5 if that zero is sharp. The strongest peak of energy loss can lie far higher. Over 8 eV ε₁ often grazes zero, so the plasmon can be many eV wide, and another zero could have counted. Its energy hasn't been tested against measurement."], "structure": {"cell": {"a": 4.392, "c": 6.668}, "sites": [["Hf", "2a", 0, 0, 0], ["Cu", "2b", "1/3", "2/3", 0.1697], ["In", "2b", "1/3", "2/3", 0.7631]], "relaxed_in": "r²SCAN", "starting_structure": "a calculated one from the Alexandria database"}, "values": {"unscreened_plasma_energy_of_free_electrons_eV": 2.58, "least_unscreened_plasma_energy_over_polarisations_eV": 2.0, "polarisation_of_plasmon_and_onset": "across c", "lowest_plasmon_eV": 13.05, "interband_onset_eV": null, "reflectance_percent": {"450 nm": 46, "550 nm": 45, "633 nm": 49, "650 nm": 51}, "permittivity_at_633_nm": {"ε1": 1.9, "ε2": 17}, "dip_in_reflectance": {"wavelength_nm": 520, "reflectance_percent": 45}, "interband_ε2": {"0.5 eV": 2.1, "0.75 eV": 32, "1 eV": 25, "1.25 eV": 25, "1.5 eV": 32, "2 eV": 16, "3 eV": 17, "5 eV": 13}, "colour_CIELAB": {"L*": 73, "a*": 3, "b*": -1, "C*": 3}, "sunlight_absorbed_by_an_opaque_piece_percent": 48, "daylight_through_a_10_nm_film_percent": 28, "width_of_hyperbolic_range_eV": 0.0, "absorption_of_a_small_sphere_in_water_um2_per_um3": {"400 to 700 nm": 13, "700 to 1350 nm": 4.3}, "mean_interband_ε2_from_800_to_2500_nm": 25}, "ground_state": {"method": "r²SCAN", "program": "dft", "energy_above_hull_meV_per_atom": 34, "magnetic_order": "none"}, "notes_on_the_results": {"notes": ["The free electrons' plasma energy is 2.58 eV (2.8 across c and 2.0 along c). The plasmon is given for light polarised across c, where the crystal conducts best. That polarisation's ε₁ first rises through zero at 0.43 eV, but with an ε₂ of 10 that is too damped to count as a plasmon. The lowest zero that is sharp, or has little loss, is the plasmon at 13.05 eV.", "Up to 8 eV, the mean ε₂ of the transitions between bands has local peaks of 30 at 0.8 eV, 32 at 1.5 eV and 14 at 5.2 eV. For light polarised across c, the ε₂ of the transitions between bands is already over 1 at 0.3 eV, the lowest energy that is looked at, so no onset is given. A clear window, in which it stays under 1 just above the plasmon, is looked for only where the plasmon lies under 5 eV.", "At 633 nm, by axis, ε is 4.4 + 15i across c and −2.9 + 21i along c. Depending on the polarisation, it reflects 45% across c and 57% along c, a contrast of 12 points.", "Between 0.5 and 5 eV, a small sphere of it in water absorbs with its most prominent peak at 3.76 eV, where its cross-section for each volume is 34 μm² per μm³ and ε is 0.43 + 9.6i for the polarisation that absorbs most. The sphere's plasmon needs ε₁ near −3.5 and a small ε₂.", "From 1.70 eV to 2.10 eV, ε₁ is negative for one polarisation and positive for another, and that is the widest of several such stretches. But to count as hyperbolic it has to be larger in size than ε₂ in both, and no such range is 0.05 eV wide. Within that stretch it comes nearest at 1.84 eV, where ε is 3.5 + 16i across c and −5.1 + 28i along c."]}, "run_times": {"this_property": ["r²SCAN single point with independent-particle optics (6 atoms, 700 k-points, 102 bands, k·p interpolation between the k-points): 1.7 min on 4 vCPUs (Intel Xeon)."]}}